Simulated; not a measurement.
{"step": "Rh(C2H4)2(acac)* → Rh(C2H4)2* + acac*", "covered_by": "H*, 20 in the cell, or 11.2 a nm²", "abbreviations": {"acac": "acetylacetonate, C5H7O2"}, "face": "Rh(211)", "about": "Part of a network of reactions for the thermal atomic layer deposition of Rh on itself. The slab was cut from the crystal at rev-vdW-DF2's lattice (a = 3.811 Å), and is 8.4 Å thick, with its lowest 50% of atoms held. It has (111) terraces three atoms wide, between (100) steps. In rev-vdW-DF2's tests of this slab with Cl, CO and an adatom, a finer k-mesh than the energies' moved an energy of adsorption by up to 0.02 eV (1.3%), a wider cell (where the site was the same) by 0.006 eV (0.4%), and more held layers by 0.03 eV (1.7%), where the percentages are of those energies' mean size. The clean slab has no moment in rev-vdW-DF2, but r²SCAN+rVV10 has a magnetic state that is 2 meV an atom lower, which isn't used.", "method": "Plane-wave PAW DFT in our DFT code. rev-vdW-DF2 made the structures and vibrations, from starts that learned potentials proposed, and r²SCAN+rVV10, optB88-vdW and RPBE are single points on those structures. optB88-vdW is close kin to rev-vdW-DF2, so their agreement shows little. RPBE has no dispersion, so it binds large fragments too weakly, to the slab and to each other. A star marks what is adsorbed. Energies are electronic, with no zero-point energy unless they say so. PET-MAD ran with D3 dispersion. The slab is Rh120, with its lowest 60 atoms held, in a cell of 1.78 nm² by 25 Å, with a dipole correction. Its k-mesh is 2×2 shifted for structures and 2×2 shifted for energies, which are extrapolated from a Gaussian smearing of 0.2 eV. Each energy had a search for lower electronic states. rev-vdW-DF2's also tested for a magnet, and the other methods have spin only where it found one. In a bond or a structure the slab's atoms are marked (s) and the layer's (l), and z is from the slab's highest atom under the layer alone. Atoms count as bonded within 1.22 times the sum of their covalent radii plus 0.1 Å, and hollows of different stacking aren't told apart. Wavenumbers are with the slab held still, so by the reduced mass the stretch of a bond to one of its atoms is too low, by up to about half where that atom is much the lighter. The layer is held still too, so the stretch of a heavy atom's bond to one of its light atoms can be several times too low. The layer's copies are spectators, and whatever the equation names is added to them. Every structure has that same count, which stay whole on the slab but are arranged anew, and its energy is taken against the layer alone, as its own search arranged it, which needn't be the lowest way. What is added can squeeze the spectators into the rest of a small cell, which can cost more than on a wide face at this coverage. Only a metal atom that is added, bare or in a complex, may bond to spectators, and not if one of its ligands is their like. Any other bond to one counts as another species, and so as another step. Whether such a layer would form, or last at a process's temperature, isn't tested here. Each reactant and product is at its lowest found, in a cell of its own with the whole layer. But Rh(C2H4)2(acac)* was sought by landing the free molecule, so a lower form may lie behind a barrier. A path may pass through such a form, and the values still count from the given one.", "the_layer_alone_in_rev-vdW-DF2": {"copies_by_their_bonds": {"H to 2 Rh": 10, "H to 3 Rh": 10}}, "search": "The learned potential PET-MAD began 32 scans, tried tops in 112 further arrangements of the spectators, and refined the lowest. DFT tried 3 of its lowest paths, and a lower one may exist. Moves between sites, of the spectators too, are taken to be faster than the step.", "known_errors": ["Against 15 barriers of small molecules on Ru, Rh, Ir and NiAl, derived from measurements (three are those of functionals that match molecular beams, one of them RPBE), the mean absolute error was 0.41 eV (46% of the mean size) in rev-vdW-DF2, 0.50 (55%) in r²SCAN+rVV10, 0.35 (39%) in optB88-vdW and 0.16 (18%) in RPBE. On average rev-vdW-DF2 put the 7 from the gas 0.56 eV (77%) too low, the 5 splittings on the surface 0.29 eV (31%) too low and the 3 recombinations 0.28 eV (22%) too high. In rev-vdW-DF2, 29 differences between them of over 0.2 eV (0.87 on average) were 58% off, and 86% had the right sign. So rev-vdW-DF2 missed our pass mark (0.2 eV and 25%, with differences under 50% off and 85% right in sign). RPBE met it. Trends between faces are barely tested. No measured case had a halogen, a precursor or a large ligand, or was on Mo or a silicide.", "In all 26 whole reactions that were checked against tabulated enthalpies (of metal halides, carbonyls and RuO₄), all four methods put the way from the gaseous precursor to the film too far uphill, by a mean 1.6 to 1.9 eV a molecule (47% to 57% of the mean size). Their spread doesn't show this error, and how it's shared among the steps is unknown.", "That check is of clean faces. Among spectators only two values were checked, water's binding among O on Ru and CO's barrier to burning among O on Rh (with 0.44 of a layer, against the measured 0.5), and the mean absolute error was 0.18 eV (20% of the mean size) in rev-vdW-DF2, 0.33 (37%) in r²SCAN+rVV10, 0.18 (21%) in optB88-vdW and 0.27 (30%) in RPBE. These are too few for a pass.", "A lower arrangement may exist. A fragment that is no step's reactant has seldom had such a start.", "Of 161 random states and tops on covered faces, a search twice as long from another seed found one lower by over 0.1 eV for 29 (18%), by 1.12 eV at most, and only a higher one for 25. It found one for 1 of the 2 that had none.", "In 14 random cases with no spin in the narrower cells, VASP's r²SCAN+rVV10 gave the saddles' heights over their two ends within 0.008 eV of this program's on average (1.0% of their mean size), and 0.04 eV at worst."], "outcome": "The top is a saddle that was converged on DFT's forces, with a negative curvature along its mode. DFT relaxations from its two sides gave the structures before and after it. Those could stop at 0.05 eV/Å, so either may be a shelf and no true minimum.", "top_above_the_reactants_eV": {"covered": {"rev-vdW-DF2": 0.47, "r²SCAN+rVV10": 0.56, "optB88-vdW": 0.46, "RPBE": 0.45, "range": "0.11 eV, 23% of their mean size (0.10 eV without RPBE)"}, "clean": {"rev-vdW-DF2": 0.44, "r²SCAN+rVV10": 0.53, "optB88-vdW": 0.37, "RPBE": 0.17}}, "top_above_the_free_molecule_eV": {"covered": {"rev-vdW-DF2": -1.52, "r²SCAN+rVV10": -2.13, "optB88-vdW": -1.51, "RPBE": 1.15, "range": "3.28 eV, 208% of their mean size (0.62 eV without RPBE)", "signs": "differ, but only by RPBE's"}, "clean": {"rev-vdW-DF2": -2.32, "r²SCAN+rVV10": -2.85, "optB88-vdW": -2.39, "RPBE": 0.13}}, "rise_of_the_top_from_the_clean_face_eV": {"rev-vdW-DF2": 0.81, "r²SCAN+rVV10": 0.72, "optB88-vdW": 0.89, "RPBE": 1.02, "range": "0.30 eV, 35% of their mean size (0.17 eV without RPBE)", "signs": "agree"}, "entrance": "PET-MAD pressed the molecule through the layer onto the slab and lifted it off in several ways, and DFT relaxed only the highest point of the lowest one or two, with the height of its centre held and springs that keep its bonds from stretching far, which can raise it. A point whose layer then moved by over 0.8 Å is passed over, so the easiest way in may be lower. It lay 2.9 Å from the slab, and at -0.83 eV against the free molecule in rev-vdW-DF2. So no clear barrier over the gas was seen, but the potential may hide one further in.", "rates": {"about": "By transition-state theory, at kT/h over the highest in free energy of the top and the two sides, with no tunnelling, diffusion or count of equivalent paths. Where two fragments meet, a constant is per site, and is to be multiplied by both coverages. The adsorbate's atoms vibrate harmonically on a rigid slab, with imaginary modes and those under 50 cm⁻¹ raised to that, which understates the entropy of what is loosely bound. They leave out the layer's own vibrations and the entropy of its arrangements. The products apart have no energy here, so no rise to them is counted.", "°C": [200, 300, 400], "forward": {"rev-vdW-DF2_zero_point_change_to_the_top_eV": -0.05, "rev-vdW-DF2_prefactor_over_the_top_at_300_°C_per_s": "6.3e+13", "log10_rate_constant_per_s": {"rev-vdW-DF2": [9.3, 10.1, 10.8], "r²SCAN+rVV10": [8.3, 9.4, 10.1], "optB88-vdW": [9.3, 10.2, 10.8], "RPBE": [9.5, 10.3, 10.9], "range": [1.2, 0.9, 0.8], "range_without_RPBE": [1.0, 0.8, 0.7]}}, "from_the_gas": {"about": "Of an ideal gas that is trapped at every collision, and then either leaves or takes this step, on 15 sites a nm². It assumes a free way to where the path begins, which may be a ready hole in the layer, so the real chance may be orders of magnitude lower.", "collisions_per_site_and_s_at_10_Pa": [5000.0, 4600.0, 4200.0], "log10_chance_per_collision_if_the_way_in_is_free": {"rev-vdW-DF2": [0.0, 0.0, 0.0], "r²SCAN+rVV10": [0.0, 0.0, 0.0], "optB88-vdW": [0.0, 0.0, 0.0], "RPBE": [-17.6, -15.4, -13.9], "range": [17.6, 15.4, 13.9], "range_without_RPBE": [0.0, 0.0, 0.0]}}}, "in_rev-vdW-DF2": {"apart": {"Rh(C2H4)2(acac)*": "Rh to 1 Rh; C to 1 Rh (×3); O to 1 Rh"}, "along_the_path": {"before": {"eV_against_the_top_on_the_structures_mesh": -0.47, "parting_Rh1–O27_Å": 2.13, "bonded": "Rh to 2 Rh; C to 1 Rh (×3); H to 1 Rh; O to 1 Rh (×2)"}, "top": {"eV_against_the_top_on_the_structures_mesh": 0.0, "parting_Rh1–O27_Å": 2.81, "bonded": "Rh to 3 Rh; C to 1 Rh (×2); O to 1 Rh (×2)"}, "after": {"eV_against_the_top_on_the_structures_mesh": -0.45, "parting_Rh1–O27_Å": 4.21, "bonded": "Rh to 3 Rh; C to 1 Rh (×2); O to 1 Rh (×2)"}}, "at_the_top": {"bonds_to_the_slab_Å": {"Rh1–Rh(s)": [2.57, 2.66, 2.66], "C18–Rh(s)": [2.21], "O19–Rh(s)": [2.04], "C20–Rh(s)": [2.18], "O27–Rh(s)": [2.22]}, "own_bonds_Å": {"Rh1–C2": 2.15, "Rh1–C5": 2.2, "C2–C5": 1.41, "Rh1–C8": 2.17, "Rh1–C11": 2.17, "C8–C11": 1.4, "C14–C18": 1.51, "C18–O19": 1.31, "C18–C20": 1.46, "C20–C22": 1.44, "C22–C23": 1.5, "C22–O27": 1.28}, "bader_charge_e": -0.21, "bader_charges_e": {"Rh1": 0.36, "C2": -0.1, "C5": -0.08, "C8": -0.1, "C11": -0.1, "C14": 0.03, "C18": 0.64, "O19": -1.03, "C20": -0.12, "C22": 0.79, "C23": 0.0, "O27": -1.1}, "work_function_eV": {"the_layer_alone": 5.7, "with_it": 4.59}, "wavenumbers_cm-1": "50i 48 57 69 73 79 81 91 106 117 129 144 154 166 181 200 209 231 289 294 338 352 369 397 409 421 467 525 569 616 634 639 788 804 838 873 875 891 891 912 925 939 947 965 985 992 1000 1156 1171 1183 1186 1207 1225 1279 1336 1347 1364 1399 1408 1408 1413 1423 1427 1435 1482 1483 2926 2927 2933 2998 3001 3015 3024 3040 3041 3049 3061 3064 3093 3122 3137", "to_the_nearest_spectators_Å": ["H13–H(l) 2.15", "H12–H(l) 2.42", "H17–H(l) 2.57"], "structure_Å": "Rh1 0.00 0.00 1.77; C2 1.51 -1.14 2.79; H3 1.04 -2.06 3.17; H4 2.40 -1.33 2.18; C5 1.40 0.09 3.46; H6 0.86 0.17 4.41; H7 2.12 0.88 3.26; C8 -1.39 -0.43 3.37; H9 -1.01 -1.22 4.02; H10 -1.60 0.53 3.85; C11 -2.00 -0.76 2.15; H12 -2.09 -1.80 1.83; H13 -2.68 -0.05 1.67; C14 2.29 4.62 2.67; H15 2.01 5.68 2.71; H16 2.47 4.25 3.70; H17 3.23 4.51 2.11; C18 1.21 3.78 2.04; O19 1.54 2.51 1.87; C20 -0.17 4.25 2.09; H21 -0.28 5.24 2.55; C22 -1.40 3.50 2.03; C23 -2.61 4.08 2.70; H24 -3.52 3.73 2.19; H25 -2.59 5.17 2.73; H26 -2.64 3.70 3.74; O27 -1.52 2.34 1.49; Rh(s) -0.84 0.00 -0.76; Rh(s) 1.05 1.73 0.05; Rh(s) 1.60 -0.91 -0.03; Rh(s) 0.53 4.41 0.03; Rh(s) -1.37 2.60 -0.70; H(l) -4.57 -0.79 0.97; H(l) -2.04 -2.96 -0.30; H(l) 3.33 3.60 -0.29"}}, "notes": ["In RPBE the reactant lies above the free molecule at this structure, so barriers and rates from that state mean little there."], "run_times": ["a search for a fragment's layers with the learned potential PET-MAD (162 atoms): 3,652 s on 16 vCPUs (AMD EPYC).", "anneals by molecular dynamics, and relaxations with a learned potential, and not DFT (140 atoms): 106 s on one shared H100.", "relaxations with a learned potential, and not DFT (140 atoms): 1 s on one shared H100.", "rev-vdW-DF2 relaxation of a slab in our DFT code, 4 runs (140 atoms): 114 to 231 s each on 16 vCPUs (AMD EPYC).", "rev-vdW-DF2 single point on a slab in our DFT code, with a search for lower electronic states, 4 runs (140 to 167 atoms): 67 to 1,032 s each on 16 vCPUs (AMD EPYC, Intel Xeon).", "a search for a fragment's poses with the learned potential PET-MAD (147 atoms): 2,095 s on 16 vCPUs (AMD EPYC).", "a search for a step's saddles with the learned potential PET-MAD, 2 runs (147 to 167 atoms): 3,488 to 4,169 s each on 16 vCPUs (AMD EPYC, Intel Xeon).", "a search for a fragment's poses among spectators with the learned potential PET-MAD (167 atoms): 1,694 s on 16 vCPUs (Intel Xeon).", "rev-vdW-DF2 search for a saddle and its ends in our DFT code, with the learned potential PET-MAD choosing the steps (167 atoms): 7,173 s on 16 vCPUs (Intel Xeon).", "r²SCAN+rVV10 single point on a slab in our DFT code, with a search for lower electronic states, 2 runs (140 to 167 atoms): 243 to 288 s each on 16 vCPUs (AMD EPYC).", "optB88-vdW single point on a slab in our DFT code, with a search for lower electronic states, 2 runs (140 to 167 atoms): 122 to 303 s each on 16 vCPUs (Intel Xeon).", "RPBE single point on a slab in our DFT code, with a search for lower electronic states, 2 runs (140 to 167 atoms): 112 to 124 s each on 16 vCPUs (AMD EPYC, Intel Xeon).", "rev-vdW-DF2 force constants of an adsorbate by finite differences in our DFT code, 5 runs (167 atoms): 1,518 to 2,755 s each on 16 vCPUs (AMD EPYC, Intel Xeon)."]}